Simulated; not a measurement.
{"formula": "MgHgSn2As4", "space_group": "I-4", "property": "Seebeck coefficient against doping and temperature", "of": {"carriers": "holes"}, "method": {"name": "Boltzmann equation at a constant relaxation time, on HSE06's bands with spin–orbit coupling, as our own script fitted them to its levels and r²SCAN's", "program": "The DFT code and BoltzTraP2 26.3.1", "known_error": "In our tests on five undoped semimetals at 300 K, it had the wrong sign in two, and missed the measured coefficients by 8 to 79 μV/K, while it gave another, Fe₂VAl, a false gap of about 1 eV. In later tests with the DFT code on ScAs and WSi₂, whose bands overlap by over 1 eV, it had the right signs, and missed their small coefficients by up to 7 μV/K. In our tests on 16 doped crystals with gaps under 1 eV in r²SCAN, it missed 66 measured coefficients by 20 μV/K in the median, and nine in ten by under 70."}, "notes": ["BoltzTraP2 interpolated the bands from 192 k-points that symmetry leaves distinct, and misses further points near the edges by about 1 meV.", "Each mass is that of one parabolic band with as many holes and the same conductivity or Seebeck coefficient. Those are of the holes alone, and count the undoped crystal's own among them.", "The values without an axis are for grains of all orientations side by side.", "While one sign of carrier conducts, the coefficient depends on how the relaxation time changes with energy, and not on its length. The second set of values has scattering in proportion to the density of states, which in doped crystals missed measurements by more, nearly always falling short, and sometimes had the wrong sign.", "Doping only moves the Fermi level in the static crystal's bands, which is crude at 10²¹ per cm³. Phonon drag and polarons are left out, and whether the crystal can be so doped or so heated isn't calculated.", "The remaining notes are on the crystal's structure and ground state.", "The ground state's two gaps alone don't show whether spin–orbit coupling has inverted the bands."], "caution": "Some of these results are doubtful; see the notes after them.", "values": {"net_doping_per_cm3": [1e+18, 1e+19, 1e+20, 1e+21], "seebeck_coefficient_microvolt_per_K": {"300 K": [448, 260, 106, 43], "600 K": [463, 367, 190, 80], "900 K": [-64, 388, 252, 110]}, "seebeck_coefficient_with_scattering_by_density_of_states_microvolt_per_K": {"300 K": [341, 173, 57, 18], "600 K": [-376, 213, 114, 33], "900 K": [-234, -262, 129, 49]}, "seebeck_coefficient_by_axis_microvolt_per_K": {"a": {"300 K": [453, 262, 105, 43], "600 K": [460, 367, 189, 81], "900 K": [-71, 387, 252, 112]}, "c": {"300 K": [440, 255, 107, 42], "600 K": [467, 366, 191, 78], "900 K": [-51, 391, 252, 108]}}, "conductivity_over_relaxation_time_1e18_per_ohm_m_s": {"300 K": [0.06, 0.58, 5.4, 45], "600 K": [0.059, 0.53, 5.1, 44], "900 K": [0.26, 0.53, 4.8, 43]}, "conductivity_over_relaxation_time_by_axis_1e18_per_ohm_m_s": {"a": {"300 K": [0.058, 0.58, 5.4, 44], "600 K": [0.059, 0.53, 5.1, 44], "900 K": [0.26, 0.52, 4.8, 42]}, "c": {"300 K": [0.062, 0.59, 5.4, 45], "600 K": [0.06, 0.54, 5.1, 44], "900 K": [0.25, 0.53, 4.9, 43]}}, "undoped_seebeck_coefficient_microvolt_per_K": {"300 K": -560, "600 K": -271, "900 K": -175}, "undoped_seebeck_coefficient_with_scattering_by_density_of_states_microvolt_per_K": {"300 K": -654, "600 K": -304, "900 K": -192}, "undoped_seebeck_coefficient_by_axis_microvolt_per_K": {"a": {"300 K": -565, "600 K": -274, "900 K": -178}, "c": {"300 K": -548, "600 K": -264, "900 K": -167}}, "undoped_conductivity_over_relaxation_time_1e18_per_ohm_m_s": {"300 K": 0.00037, "600 K": 0.056, "900 K": 0.36}, "undoped_conductivity_over_relaxation_time_by_axis_1e18_per_ohm_m_s": {"a": {"300 K": 0.00038, "600 K": 0.057, "900 K": 0.37}, "c": {"300 K": 0.00036, "600 K": 0.054, "900 K": 0.34}}, "undoped_carriers_of_each_sign_per_cm3": {"300 K": 530000000000000.0, "600 K": 9.9e+16, "900 K": 7.9e+17}, "fermi_level_below_the_valence_band_top_eV": {"300 K": [-0.06, 0.01, 0.11, 0.35], "600 K": [-0.19, -0.07, 0.08, 0.34], "900 K": [-0.32, -0.17, 0.03, 0.32]}, "conductivity_mass_in_electron_masses": {"300 K": [0.47, 0.48, 0.52, 0.63], "600 K": [0.53, 0.53, 0.55, 0.64], "900 K": [0.57, 0.57, 0.59, 0.66]}, "seebeck_mass_in_electron_masses": {"300 K": [0.7, 0.73, 0.83, 1.4], "600 K": [0.86, 0.87, 0.95, 1.4], "900 K": [1.0, 1.0, 1.1, 1.4]}, "highest_power_factor_over_relaxation_time_1e10_W_per_m_K2_s": {"300 K": 8.1, "600 K": 28, "900 K": 52}, "doping_at_that_power_factor_per_cm3": {"300 K": 1e+21, "600 K": 1e+21, "900 K": 9e+20}, "seebeck_coefficient_at_that_power_factor_microvolt_per_K": {"300 K": 43, "600 K": 80, "900 K": 114}, "with_a_coefficient_of_at_least_100_microvolt_per_K": {"highest_power_factor_over_relaxation_time_1e10_W_per_m_K2_s": {"300 K": 6.1, "600 K": 27}, "doping_at_that_power_factor_per_cm3": {"300 K": 8e+19, "600 K": 6e+20}, "seebeck_coefficient_at_that_power_factor_microvolt_per_K": {"300 K": 116, "600 K": 100}}, "gap_of_these_bands_eV": 0.41}, "structure": {"cell": {"a": 6.095, "c": 11.921}, "sites": [["Mg", "2a", 0, 0, 0], ["Hg", "2c", 0, 0.5, 0.25], ["Sn", "2b", 0, 0, 0.5], ["Sn", "2d", 0, 0.5, 0.75], ["As", "8g", 0.2467, 0.2518, 0.8766]], "relaxed_in": "r²SCAN+rVV10", "starting_structure": "a calculated one from the Open Quantum Materials Database"}, "ground_state": {"method": "r²SCAN+rVV10", "program": "dft", "energy_above_hull_meV_per_atom": 13, "magnetic_order": "none"}, "notes_on_the_results": {"notes": ["The bands are r²SCAN's, corrected by a fit to HSE06's own levels at 37 k-points. Near the edges the fit misses a point that is left out of it by about 3 meV, on average.", "The bands have a gap of 0.41 eV, against a gap of 0.10 eV in r²SCAN with spin–orbit coupling. HSE06 was made self-consistent on a thin k-mesh, which can widen a narrow gap by about 0.05 eV.", "Within 0.3 eV of their top, the valence bands have maxima at Γ (one valley) and at Γ (one valley, 0.03 eV lower).", "The undoped crystal's own electrons and holes change the coefficient by 10 μV/K or more up to 10¹⁸ per cm³ at 600 K and up to 10¹⁹ at 900 K, and the second set's often at heavier doping and lower temperature too. Those values, of which some even have their sign reversed, hang on the gap, and on giving electrons and holes the same relaxation time.", "The undoped values hang on the gap, and the coefficient above all on the assumption that electrons and holes have the same relaxation time. At 300 and 600 K they hold only for a perfect crystal, since a real one's defects can outnumber so few carriers.", "The highest power factor is sought among the dopings of 10¹⁷ to 10²¹ per cm³ that give the coefficient the carriers' own sign, and leave the Fermi level within 0.5 eV of the gap. At 300 and 600 K it is still rising at one of those limits. At 300 and 600 K its coefficient is under 100 μV/K in size, so the carriers' own conduction of heat would leave a poor thermoelectric.", "The remaining notes are on the crystal's structure and ground state.", "In r²SCAN+rVV10, a gap as narrow as this crystal's is often half the real one, or less."]}, "run_times": {"this_property": ["r²SCAN single point, 2 runs (8 atoms): 10 s (4×4×4 k-mesh) and 21 s (200 k-points) on 4 vCPUs (Intel Xeon Platinum 8259CL).", "r²SCAN single point with band energies, 3 runs (8 atoms, 5×5×5 k-mesh): from 15 s (bands at 3 k-points) to 30 s (bands at 97 k-points) on 4 vCPUs (Intel Xeon), summing to 62 s.", "r²SCAN+SOC single point with band energies, 7 runs (8 atoms, 75 k-points): from 11 s (bands at 5 k-points) to 52 s (bands at 89 k-points) on 16 vCPUs (AMD EPYC), summing to 2.7 min.", "Gaussian-process model of a hybrid's correction to the bands, 3 runs: 1 s each on 4 vCPUs (Intel Xeon), summing to 3 s.", "HSE06+SOC single point with band energies, 2 runs (8 atoms, 16 k-points, light settings): 4.0 min (bands at 14 k-points) and 4.5 min (bands at 18 k-points) on 16 vCPUs (AMD EPYC).", "BoltzTraP2, band interpolation and Boltzmann transport (8 atoms, 8 bands, 192 irreducible k-points): 11 s on 4 vCPUs (Intel Xeon).", "BoltzTraP2, band interpolation and search for valleys (8 atoms, 8 bands, 192 irreducible k-points): 11 s on 4 vCPUs (Intel Xeon).", "Together these used 3.1 vCPU-hours."]}}